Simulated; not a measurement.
{"formula": "Cu2HgSiSeS3", "space_group": "Cm", "property": "piezoelectric response", "method": {"name": "r²SCAN, from the Berry phases and stresses of strained cells, the Born charges and the vibrations at Γ, at 0 K", "program": "dft", "known_error": "In our tests of r²SCAN on three crystals like wurtzite, d₃₃ was 2 to 20% from the measured one, and a soft crystal's coefficients, or those whose electrons' and atoms' parts largely cancel, can be much further off."}, "notes": ["The coefficients are the independent ones of one domain, in Voigt's notation, with x along a and y in the plane of a and b. e is for a held strain, and d for a free crystal.", "The values leave out spin–orbit coupling.", "The remaining notes are on the crystal's structure and ground state.", "r²SCAN puts Cu's and Ag's filled d levels too high, so such a compound's gap is typically 0.6 to 1.1 eV too narrow, and can close."], "values": {"largest_longitudinal_e_C_per_m2": 0.47, "largest_longitudinal_d_pC_per_N": 6.2, "largest_shear_d_pC_per_N": 16.4, "size_of_hydrostatic_d_pC_per_N": 1.3, "largest_longitudinal_g_mV_m_per_N": 47.3, "largest_thickness_coupling_k2_percent": 1.4, "largest_shear_thickness_coupling_k2_percent": 6.7, "largest_clamped_film_e31f_C_per_m2": 0.65, "largest_harvesting_figure_GPa": 3.4, "e_C_per_m2": {"e11": -0.05, "e12": -0.02, "e13": -0.04, "e15": 0.49, "e24": -0.62, "e26": 0.0, "e31": 0.15, "e32": 0.08, "e33": 0.07, "e35": 0.02}, "d_pC_per_N": {"d11": -0.1, "d12": 0.0, "d13": -0.2, "d15": 13.2, "d24": -16.4, "d26": -0.3, "d31": 1.1, "d32": 0.4, "d33": -0.3, "d35": 0.7}, "elastic_constants_GPa": {"C11": 135, "C12": 41.3, "C13": 62.7, "C22": 121, "C23": 64.8, "C33": 95.4, "C44": 37.8, "C55": 37.1, "C66": 18.5, "C15": -1.2, "C25": -0.2, "C35": -0.8, "C46": -0.5}}, "structure": {"cell": {"a": 7.843, "b": 7.825, "c": 6.487, "beta": 126.53}, "sites": [["Cu", "4b", 0, 0.2352, 0], ["Hg", "2a", 0.4923, 0, 0.488], ["Si", "2a", 0.9786, 0, 0.4771], ["Se", "2a", 0.3418, 0, 0.7573], ["S", "2a", 0.8973, 0, 0.7409], ["S", "4b", 0.3579, 0.2832, 0.2236]], "relaxed_in": "r²SCAN", "starting_structure": "a calculated one from the Open Quantum Materials Database"}, "ground_state": {"method": "r²SCAN", "program": "dft", "energy_above_hull_meV_per_atom": 30, "magnetic_order": "none"}, "notes_on_the_results": {"notes": ["The longitudinal e is largest in size along (x, y, z) = (−0.82, 0.00, 0.58), at +0.47 C/m². Of that, −0.74 comes from the electrons with the atoms held, and +1.21 from the atoms' shifts.", "A plate's most nearly longitudinal thickness vibration has a coupling k² of up to 1.4%, with the plate's normal along (x, y, z) = (−0.78, 0.00, 0.62). Along it, the static permittivity with the cell held is 13.0, and the stiffness against stretching is 132 GPa. A shear thickness vibration's k² is up to 6.7%, with the normal along b. Its motion is along (x, y, z) = (−0.02, 0.00, 1.00), with an e of 0.62 C/m² in size and a stiffness at zero field of 37.8 GPa. The static permittivity along that normal is 15.9.", "In a film that its substrate holds in the plane, the transverse coefficient e₃₁,f, which is the charge on its faces for a stretch in the plane, is up to 0.65 C/m² in size, with the film's normal along (x, y, z) = (0.00, 0.75, 0.67). With that normal, e₃₁,f is +0.65 C/m² for a stretch along (x, y, z) = (0.02, −0.67, 0.75), against +0.31 for one across that. Of the +0.65, −0.65 comes from the electrons with the atoms held, and +1.30 from the atoms' shifts. The harvesting figure e₃₁,f²/ε is up to 3.4 GPa, with the normal along (x, y, z) = (0.00, 0.73, 0.68), where e₃₁,f is 0.64 C/m² in size and the film's relative permittivity is 13.8.", "In size, the largest longitudinal d is 6.2 pC/N, along (x, y, z) = (0.00, 0.81, 0.58). The largest voltage coefficient g of a plate with electrodes on its faces, which is d over the free crystal's permittivity, both along its normal, is 47.3 mV m/N, along (x, y, z) = (0.00, 0.77, 0.64). The largest shear coefficient of any cut is 16.4 pC/N in size, with the field along b, and the shear in a plane that contains the field. The hydrostatic coefficient, which is the polarisation that an equal pressure on all sides gives, is 1.3 pC/N in size."]}, "run_times": {"this_property": ["r²SCAN DFPT Γ-point phonons, permittivity and Born charges with their ground state (8 atoms, 245 k-points, further k-points of its own for the field's response): 2.6 min on 16 vCPUs (AMD EPYC).", "r²SCAN single point with Berry-phase polarisation, 5 runs (8 atoms, 448 k-points): 78 s to 1.7 min each on 4 vCPUs (AMD EPYC), summing to 7.5 min.", "r²SCAN single point with Berry-phase polarisation, 4 runs (8 atoms, 448 k-points): 42 to 56 s each on 16 vCPUs (AMD EPYC), summing to 3.3 min.", "Together these used 2.1 vCPU-hours."]}}